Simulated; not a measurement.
{"formula": "CrPd6Pt2", "space_group": "P-1", "property": "relaxed structure and formation energy", "method": {"name": "r²SCAN", "program": "dft", "known_error": "On magnetic metals in our tests, it missed measured formation enthalpies by 0.08 eV per atom and volumes by 2% on average. Its competing phases and elements may have used any of our builds. Put on one zero, their energies agreed within 0.13 meV per atom in nine of ten, but about one magnetic run in fifty ended in another state."}, "notes": ["A learned potential took the relaxation's first steps, and DFT finished it. No distortion of lower symmetry was looked for, except any that an order of spins or orbitals brings, so the crystal may be unstable against one.", "The values with spin–orbit coupling rest on a further run, with no atom moved and the spins started along c. All the others leave it out.", "The hull is built from a list of measured and predicted phases of these elements, in the same method. Most of those were relaxed by a learned potential and then loosely by DFT, which in a few left the potential's cell as it was.", "In our tests the cohesive energies of 22 transition metals missed by 0.4 eV per atom on average, and a compound carries its elements' errors in proportion.", "The states at the Fermi level are averaged over about 0.1 eV.", "A label such as Pd1 counts that element's sites, in the structure's order.", "The formation energy is relative to antiferromagnetic bcc Cr, fcc Pd (ferromagnetic in r²SCAN, unlike the real metal; the moments lower that metal by about 10 meV per Pd atom) and fcc Pt.", "Our list of phases has no other structure of this formula, so none was compared.", "r²SCAN puts the magnetic metals Cr, Fe and Co too low in energy beside many of their compounds, so one that has been made can seem unstable, most of all where that element is among its competing phases. In our tests, the formation energies of CoSb, Co₂P, Zr₂Co, HfCo₂, FeGe, FeSi and Cr₃Si lay about 0.1 to 0.2 eV per atom above measured ones, but those of Pt's alloys with Cr or Fe (CrPt₃, FePt, FePt₃ and Fe₃Pt) lay about as far below.", "r²SCAN can give a metal moments that are too large, or that the real one lacks, and can choose the wrong order."], "structure": {"cell": {"a": 4.773, "b": 4.761, "c": 6.204, "alpha": 75.05, "beta": 83.01, "gamma": 80.12}, "sites": [["Cr", "1a", 0, 0, 0], ["Pd", "2i", 0.1106, 0.5567, 0.7787], ["Pd", "2i", 0.2232, 0.1116, 0.5551], ["Pd", "2i", 0.33, 0.6681, 0.3287], ["Pt", "2i", 0.4456, 0.219, 0.1072]], "relaxed_in": "r²SCAN", "before_relaxation": {"source": "a calculated one from the Alexandria database", "space_group": "P-1", "cell": {"a": 4.802, "b": 4.803, "c": 6.253, "alpha": 74.91, "beta": 82.66, "gamma": 80.34}, "sites": [["Cr", "1a", 0, 0, 0], ["Pd", "2i", 0.1102, 0.5572, 0.7799], ["Pd", "2i", 0.2223, 0.111, 0.5575], ["Pd", "2i", 0.3295, 0.669, 0.3279], ["Pt", "2i", 0.4456, 0.2186, 0.1075]]}}, "values": {"formation_energy_eV_per_atom": -0.116, "energy_above_hull_meV_per_atom": 21, "cohesive_energy_eV_per_atom": 4.5, "band_gap_eV": 0.0, "states_at_fermi_level_per_eV_per_atom": 1.4, "unenhanced_sommerfeld_coefficient_mJ_per_K2_per_mol_of_atoms": 3.31, "density_g_per_cm3": 13.42, "volume_Å3_per_atom": 14.86, "magnetic_order": "antiferromagnetic", "kind_of_order_is_decided_in_this_method": true, "net_moment_μB_per_formula_unit": 0.0, "formation_energy_with_spin_orbit_eV_per_atom": -0.117, "band_gap_with_spin_orbit_eV": 0.0, "states_at_fermi_level_with_spin_orbit_per_eV_per_atom": 1.35, "dimensions_of_bonding": 3, "is_polar": false, "nearest_neighbours_Å": {"Pt–Pt": 2.7, "Cr–Pd": 2.72, "Pd–Pd": 2.74}, "neighbours": {"Cr": "8 Pd at 2.72 to 2.78 Å and 4 Pt at 2.74 Å [cuboctahedron]", "Pd1": "7 Pd at 2.74 to 2.81 Å, 3 Pt (1 at 2.74 and 2 at 2.77 Å) and 2 Cr at 2.75 and 2.76 Å [cuboctahedron]", "Pd2": "9 Pd (3 at 2.75, 3 at 2.76 and 3 at 2.77 Å), 2 Pt at 2.76 and 2.80 Å and 1 Cr at 2.78 Å [cuboctahedron]", "Pd3": "1 Cr at 2.72 Å, 3 Pt (2 at 2.74 and 1 at 2.77 Å) and 8 Pd at 2.74 to 2.81 Å [cuboctahedron]", "Pt": "2 Pt at 2.70 and 2.77 Å, 8 Pd at 2.74 to 2.80 Å and 2 Cr at 2.74 Å [cuboctahedron]"}, "lowest_mixture_of_other_formulas": [{"formula": "Pd", "share_of_atoms": 0.667}, {"formula": "CrPt2", "space_group": "I4/mmm", "share_of_atoms": 0.333, "formation_energy_eV_per_atom": -0.413, "structure_is_from": "our own calculations"}], "energy_above_that_mixture_meV_per_atom": 21}, "run_times": {"relaxation_and_ground_state": ["The learned potential PET-OMat, first guess at the structure, which DFT may not use (9 atoms): 9 s on 4 vCPUs (AMD EPYC).", "r²SCAN single point (9 atoms, 75 k-points, spin-polarised): 18 s on 4 vCPUs (AMD EPYC).", "r²SCAN single point, 15 runs (spin-polarised): from 14 s (9 atoms, 320 k-points, light settings) to 58 s (18 atoms, 384 k-points) on 16 vCPUs (AMD EPYC), summing to 7.4 min.", "r²SCAN relaxation, 3 runs (spin-polarised): from 34 s (9 atoms, 300 k-points, 6 steps) to 94 s (18 atoms, 384 k-points, 4 steps) on 16 vCPUs (AMD EPYC), summing to 2.7 min.", "r²SCAN single point with band energies, 2 runs (18 atoms, 384 k-points, bands at 240 k-points, spin-polarised): 2.2 to 2.3 min each on 16 vCPUs (AMD EPYC).", "r²SCAN single point with density of states (18 atoms, 75 k-points, 600-point k-mesh for the density of states, spin-polarised): 72 s on 16 vCPUs (AMD EPYC).", "r²SCAN+SOC single point with density of states (18 atoms, 75 k-points, 600-point k-mesh for the density of states): 2.4 min on 16 vCPUs (AMD EPYC).", "Together these used 4.9 vCPU-hours."]}}